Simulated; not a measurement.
{"formula": "Mg3Pt2Zn2", "space_group": "C2/m", "property": "optical response and colour of a metal", "method": {"name": "r²SCAN", "program": "dft", "known_error": "In our tests on 21 metals, its reflectance near 633 nm missed the measured one by 4 percentage points in the median, but by 19 to 28 in copper, TiN and AuAl₂, and in an earlier test by 38 in VN."}, "notes": ["The spectrum is that of independent particles, without local fields or spin–orbit coupling. The free electrons' damping isn't calculated, but taken as 0.1 eV. The transitions between bands are smeared by 0.1 eV, and their lifetimes, which would smooth peaks and dips, are left out.", "A reflectance is a flat surface's at normal incidence, and the colour is that of its mirror reflection in daylight. They and ε are means over polarisations. The film is free-standing and has that mean ε, and the sunlight is AM1.5G. The sphere is far smaller than the wavelength, and a value for a range is a mean over photon energy. The dip is the lowest clear local minimum from 390 to 750 nm, and its place is only rough.", "The lowest plasmon is taken as the first energy at which ε₁ rises through zero with an ε₂ under 2, or under 5 if that zero is sharp. The strongest peak of energy loss can lie far higher."], "structure": {"cell": {"a": 7.6, "b": 4.415, "c": 7.029, "beta": 111.62}, "sites": [["Mg", "2a", 0, 0, 0], ["Mg", "4i", 0.1412, 0, 0.4227], ["Pt", "4i", 0.4207, 0, 0.2613], ["Zn", "4i", 0.2836, 0, 0.8518]], "relaxed_in": "r²SCAN", "starting_structure": "a calculated one from the Alexandria database"}, "values": {"unscreened_plasma_energy_of_free_electrons_eV": 7.47, "polarisation_of_plasmon_and_onset": "none, as they are those of the mean ε", "lowest_plasmon_eV": 2.69, "interband_onset_eV": null, "width_of_clear_window_above_plasmon_eV": 0.0, "reflectance_percent": {"450 nm": 23, "550 nm": 74, "633 nm": 82, "650 nm": 82}, "permittivity_at_633_nm": {"ε1": -13, "ε2": 6.1}, "dip_in_reflectance": {"wavelength_nm": 450, "reflectance_percent": 23}, "interband_ε2": {"0.5 eV": 44, "0.75 eV": 32, "1 eV": 27, "1.25 eV": 14, "1.5 eV": 9.5, "2 eV": 5.0, "3 eV": 8.2, "5 eV": 5.0}, "plasmonic_quality_−ε1/ε2_at_633_nm": 2.2, "colour_CIELAB": {"L*": 88, "a*": -6, "b*": 43, "C*": 43}, "sunlight_absorbed_by_an_opaque_piece_percent": 24, "daylight_through_a_10_nm_film_percent": 55, "width_of_hyperbolic_range_eV": 0.0, "absorption_of_a_small_sphere_in_water_um2_per_um3": {"400 to 700 nm": 32, "700 to 1350 nm": 2.2}, "mean_interband_ε2_from_800_to_2500_nm": 24}, "ground_state": {"method": "r²SCAN", "program": "dft", "energy_above_hull_meV_per_atom": 105, "magnetic_order": "none"}, "notes_on_the_results": {"notes": ["With the transitions between bands, the lowest plasmon lies at 2.69 eV, where the mean ε₁ rises through zero and ε₂, with the free electrons' part, is 3.7. With such a loss a zero counts only if its width is under a fifth of its energy, and this one's width is 0.40 eV.", "Up to 8 eV, the mean ε₂ of the transitions between bands has local peaks of 11 at 3.4 eV and 4.8 at 7.4 eV. It is already over 1 at 0.3 eV, the lowest energy that is looked at, so no onset is given. It is over 1 at the plasmon, so no clear window, in which it would stay under 1, opens there.", "Between 0.5 and 5 eV, a small sphere of it in water absorbs with its most prominent peak at 2.52 eV, where its cross-section for each volume is 73 μm² per μm³ and ε is −3.7 + 3.4i for the polarisation that absorbs most. By 5 eV that cross-section has risen further, to 105. The sphere's plasmon needs ε₁ near −3.5 and a small ε₂.", "From 6.37 eV to 7.16 eV, ε₁ is negative for one polarisation and positive for another, and that is the widest of several such stretches. But to count as hyperbolic it has to be larger in size than ε₂ in both, and no such range is 0.05 eV wide. Within that stretch it comes nearest at 6.72 eV, where ε is −1.1 + 5.0i perpendicular to the ab plane and 0.55 + 4.2i along a.", "The remaining notes are on the crystal's structure and ground state.", "The crystal's structure is within 0.1 Å of space group R-3m."]}, "run_times": {"this_property": ["r²SCAN single point with independent-particle optics (7 atoms, 540 k-points, 91 bands, k·p interpolation between the k-points): 2.4 min on 4 vCPUs (Intel Xeon)."]}}